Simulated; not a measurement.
{"formula": "Ca4SbPO", "space_group": "I4mm", "property": "Seebeck coefficient against doping and temperature", "of": {"carriers": "electrons"}, "method": {"name": "Boltzmann equation at a constant relaxation time, on HSE06's bands with spin–orbit coupling, as our own script fitted them to its levels and r²SCAN's", "program": "The DFT code and BoltzTraP2 26.3.1", "known_error": "In our only tests with gaps over 1 eV in r²SCAN, on three oxides and TiCoSb, whose gaps reach 2.2 eV, it fell short of all 14 measured coefficients, typically by a third. Our checks add no k-points between the lines that a note describes, so a value can occasionally be off by several times what they show, above all where many bands cross near an edge, as in a supercell."}, "notes": ["Each mass is that of one parabolic band with as many electrons and the same conductivity or Seebeck coefficient.", "The values without an axis are for grains of all orientations side by side.", "While one sign of carrier conducts, the coefficient depends on how the relaxation time changes with energy, and not on its length. The second set of values has scattering in proportion to the density of states, which in doped crystals missed measurements by more, nearly always falling short, and sometimes had the wrong sign.", "Doping only moves the Fermi level in the static crystal's bands, which is crude at 10²¹ per cm³. Phonon drag and polarons are left out, and whether the crystal can be so doped or so heated isn't calculated.", "The remaining notes are on the crystal's structure and ground state.", "The gap in r²SCAN is typically 20 to 30% too narrow, by our tests.", "With spin–orbit coupling a gap in r²SCAN is usually too narrow, so it needn't be nearer the real one than the gap without."], "caution": "Some of these results are doubtful; see the notes after them.", "structure": {"cell": {"a": 4.565, "c": 16.026}, "sites": [["Ca", "2a", 0, 0, 0], ["Ca", "2a", 0, 0, 0.3506], ["Ca", "4b", 0, 0.5, 0.1572], ["Sb", "2a", 0, 0, 0.8033], ["P", "2a", 0, 0, 0.5309], ["O", "2a", 0, 0, 0.1444]], "relaxed_in": "r²SCAN", "starting_structure": "a calculated one from the Open Quantum Materials Database"}, "values": {"net_doping_per_cm3": [1e+18, 1e+19, 1e+20, 1e+21], "seebeck_coefficient_microvolt_per_K": {"300 K": [-358, -173, -52, null], "600 K": [-452, -259, -103, null], "900 K": [-514, -319, -150, null]}, "seebeck_coefficient_with_scattering_by_density_of_states_microvolt_per_K": {"300 K": [-308, -128, -17, null], "600 K": [-393, -200, -45, null], "900 K": [-444, -249, -76, null]}, "seebeck_coefficient_by_axis_microvolt_per_K": {"a": {"300 K": [-358, -172, -52, null], "600 K": [-452, -258, -104, null], "900 K": [-515, -320, -152, null]}, "c": {"300 K": [-362, -177, -53, null], "600 K": [-454, -260, -94, null], "900 K": [-508, -312, -134, null]}}, "conductivity_over_relaxation_time_1e18_per_ohm_m_s": {"300 K": [0.094, 0.91, 7.2, null], "600 K": [0.083, 0.81, 6.8, null], "900 K": [0.073, 0.72, 6.2, null]}, "conductivity_over_relaxation_time_by_axis_1e18_per_ohm_m_s": {"a": {"300 K": [0.13, 1.2, 9.7, null], "600 K": [0.11, 1.1, 9.2, null], "900 K": [0.099, 0.97, 8.4, null]}, "c": {"300 K": [0.026, 0.26, 2.2, null], "600 K": [0.024, 0.24, 2.0, null], "900 K": [0.021, 0.2, 1.7, null]}}, "undoped_seebeck_coefficient_microvolt_per_K": {"900 K": -258}, "undoped_seebeck_coefficient_with_scattering_by_density_of_states_microvolt_per_K": {"900 K": -667}, "undoped_seebeck_coefficient_by_axis_microvolt_per_K": {"a": {"900 K": -245}, "c": {"900 K": -390}}, "undoped_conductivity_over_relaxation_time_1e18_per_ohm_m_s": {"900 K": 9.2e-05}, "undoped_conductivity_over_relaxation_time_by_axis_1e18_per_ohm_m_s": {"a": {"900 K": 0.00013}, "c": {"900 K": 2.4e-05}}, "undoped_carriers_of_each_sign_per_cm3": {"900 K": 800000000000000.0}, "fermi_level_above_the_conduction_band_bottom_eV": {"300 K": [-0.04, 0.03, 0.19, null], "600 K": [-0.14, -0.02, 0.17, null], "900 K": [-0.27, -0.09, 0.14, null]}, "conductivity_mass_in_electron_masses": {"300 K": [0.3, 0.31, 0.39, null], "600 K": [0.34, 0.35, 0.42, null], "900 K": [0.39, 0.39, 0.46, null]}, "seebeck_mass_in_electron_masses": {"300 K": [0.35, 0.35, 0.38, null], "600 K": [0.36, 0.36, 0.4, null], "900 K": [0.39, 0.4, 0.44, null]}, "highest_power_factor_over_relaxation_time_1e10_W_per_m_K2_s": {"300 K": 2.8, "600 K": 8.8, "900 K": 20}, "doping_at_that_power_factor_per_cm3": {"300 K": 2e+19, "600 K": 7e+20, "900 K": 8e+20}, "seebeck_coefficient_at_that_power_factor_microvolt_per_K": {"300 K": -141, "600 K": -55, "900 K": -80}, "with_a_coefficient_of_at_least_100_microvolt_per_K": {"highest_power_factor_over_relaxation_time_1e10_W_per_m_K2_s": {"600 K": 7.4, "900 K": 15}, "doping_at_that_power_factor_per_cm3": {"600 K": 5e+19, "900 K": 3e+20}, "seebeck_coefficient_at_that_power_factor_microvolt_per_K": {"600 K": -136, "900 K": -101}}, "gap_of_these_bands_eV": 1.72}, "ground_state": {"method": "r²SCAN", "program": "dft", "energy_above_hull_meV_per_atom": 5, "magnetic_order": "none"}, "notes_on_the_results": {"notes": ["The bands are r²SCAN's, corrected by a fit to HSE06's own levels at 56 k-points. Near the edges the fit misses a point that is left out of it by about 4 meV, on average.", "The bands have a gap of 1.72 eV, against a gap of 1.40 eV in r²SCAN with spin–orbit coupling.", "Within 0.3 eV of their bottom, the conduction bands have minima at the zone-boundary point k = (0, 0, 1) (one valley). Here k is in the reciprocal axes of the conventional cell. Valleys with a barrier of under 15 meV between them count as one. Where two bands cross, the interpolation can make the crossing look like a valley.", "The sums count the calculated bands' states within 1.2 eV of the band edges, with BoltzTraP2's limit on the Fermi function's argument (fd._FD_XMAX) set to 60. For the second set, our script finds the mean squared velocity at each energy in bins of 0.005 meV, on up to eight randomly shifted k-meshes.", "BoltzTraP2 interpolated the bands from 218 k-points that symmetry leaves distinct, and misses further points near the edges by about 1 meV. The crystal's lattice planes lie up to 8.0 Å apart, so each k-point near a band edge was put on a line of 12 across the zone, at right angles to those planes. As a check, the sums were repeated with lines of half as many, and with a Fourier series that is smoother from one line to the next, each time with other random shifts. That changes the given tables of Seebeck coefficients and conductivities by 3% or less, with a coefficient's size taken as at least 86 μV/K and at most 500.", "The undoped values hang on the gap, and the coefficient above all on the assumption that electrons and holes have the same relaxation time. At 900 K they hold only for a perfect crystal, since a real one's defects can outnumber so few carriers. At 300 and 600 K so few carriers cross the gap that they aren't given.", "A null Seebeck coefficient at one doping is where the Fermi level would lie over 0.5 eV beyond the gap, which wasn't calculated.", "The highest power factor is sought among the dopings of 10¹⁷ to 10²¹ per cm³ that give the coefficient the carriers' own sign, and leave the Fermi level within 0.5 eV of the gap. At 600 and 900 K it is still rising at one of those limits. At 600 and 900 K its coefficient is under 100 μV/K in size, so the carriers' own conduction of heat would leave a poor thermoelectric."]}, "run_times": {"this_property": ["r²SCAN+SOC single point with band energies, 3 runs (7 atoms, 75 k-points): from 6 s (bands at 30 k-points) to 15 s (bands at 63 k-points) on 16 vCPUs (AMD EPYC), summing to 33 s.", "r²SCAN+SOC single point with band energies, 2 runs (7 atoms, 75 k-points): 11 s (bands at 8 k-points) and 13 s (bands at 4 k-points) on 4 vCPUs (AMD EPYC).", "Gaussian-process model of a hybrid's correction to the bands, 3 runs: 1 to 2 s each on 4 vCPUs, summing to 5 s.", "HSE06+SOC single point with band energies, 2 runs (7 atoms, 32 k-points, light settings): 80 s (bands at 20 k-points) and 1.8 min (bands at 28 k-points) on 16 vCPUs (AMD EPYC).", "r²SCAN+SOC single point with band energies (7 atoms, 75 k-points, bands at 108 k-points): 52 s on 16 vCPUs (Intel Xeon).", "BoltzTraP2, band interpolation and Boltzmann transport, 3 runs (7 atoms, 18 bands): from 21 s (149 irreducible k-points) to 28 s (218 irreducible k-points) on 4 vCPUs (Intel Xeon), summing to 73 s.", "BoltzTraP2, band interpolation and search for valleys (7 atoms, 18 bands, 116 irreducible k-points): 3 s on 4 vCPUs (Intel Xeon).", "Together these used 80 vCPU-minutes."]}}